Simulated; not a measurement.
{"formula": "Ce2UTaN6", "space_group": "P2_1/c", "property": "orbital make-up of the electronic states", "method": {"name": "r²SCAN, with Löwdin's projections of the states", "program": "our DFT code", "known_error": "In our tests on 61 crystals, our DFT code and VASP agreed within 0.05 eV on a centre and 1 point on a share nine times in ten, but another choice of orbitals often changes a share by 10 to 60% of itself, and typically moves a centre by 0.1 eV, or by 0.3 for an early metal's d and 0.7 for a metal's p."}, "notes": ["Our DFT code projects the states on free atoms' orbitals, made orthogonal by Löwdin's method, and our own script averages over energy, so counts and shares are approximate.", "A shell's centre is the mean energy of the middle 80% of its filled states, over all its element's atoms, and its marks are the means around their 10% and 90% points. Its count includes its share of the bonds, so a formally empty shell has one too.", "What a shell has below the lowest energy that is counted, as in the 2s bands of N, O and F, is left out, so its count can be short.", "Energies are from the Fermi level, and states are counted down to −12 eV. A shell may have gaps between its marks, so its centre is a mean and needn't be a level. Weight in a distant band can pull a mark far out, and the centre too.", "In reality the 5f states of U are much changed by spin–orbit coupling and by correlation, which are left out, so their figures are only a rough guide.", "Densities of states are of both spins, and are converged to about 5%, except beside narrow peaks and in dips. Those at the Fermi level are averaged over about 0.1 eV, so beside a steep edge they take in its tail.", "Most metals' empty p shells aren't projected on, so their neighbours' counts and shares take in part of that weight.", "The d shells of Ce and U are wide enough to take in part of the neighbours' states, so their weight in the filled states and at the Fermi level can be too high.", "These states are calculated without spin–orbit coupling, which would split Ce 4f and Ta 5d.", "The remaining notes are on the crystal's structure and ground state.", "r²SCAN leaves the 4f electron of trivalent Ce at the Fermi level, which can make an insulator a metal. A partly filled 4f shell has several states in r²SCAN, and a calculation can end in one that is up to 0.1 eV per atom above the lowest.", "In our tests against measurement, r²SCAN bound U₂N₃ too strongly, by 0.12 to 0.15 eV per atom, though it had UN's formation energy right.", "DFT can miss strong correlation in the 5f bands of uranium, so the real states at the Fermi level may be quite different.", "r²SCAN can give a metal moments that are too large, or that the real one lacks, and can choose the wrong order."], "structure": {"cell": {"a": 5.741, "b": 5.81, "c": 9.984, "beta": 124.95}, "sites": [["Ce", "4e", 0.2589, 0.0433, 0.7497], ["U", "2a", 0, 0, 0], ["Ta", "2d", 0.5, 0, 0.5], ["N", "4e", 0.1495, 0.0311, 0.2562], ["N", "4e", 0.2668, 0.698, 0.0571], ["N", "4e", 0.3561, 0.2024, 0.0544]], "relaxed_in": "r²SCAN", "starting_structure": "a calculated one from the Alexandria database"}, "values": {"filled_shells": {"Ce 5d": {"electrons_per_atom": 1.4, "centre_eV": -3.53, "lower_mark_eV": -5.1, "upper_mark_eV": -1.8}, "Ce 4f": {"electrons_per_atom": 1.0, "centre_eV": -1.21, "lower_mark_eV": -3.4, "upper_mark_eV": 0.0}, "U 6d": {"electrons_per_atom": 1.8, "centre_eV": -4.13, "lower_mark_eV": -5.4, "upper_mark_eV": -2.4}, "U 5f": {"electrons_per_atom": 2.6, "centre_eV": -2.53, "lower_mark_eV": -4.2, "upper_mark_eV": -1.3}, "Ta 5d": {"electrons_per_atom": 2.5, "centre_eV": -4.28, "lower_mark_eV": -5.3, "upper_mark_eV": -2.5}, "N 2p": {"electrons_per_atom": 3.8, "centre_eV": -3.19, "lower_mark_eV": -5.0, "upper_mark_eV": -1.5}}, "states_at_the_fermi_level_per_eV_per_atom": 0.52, "mean_states_per_eV_per_atom_in_ranges_from_the_fermi_level": {"−1.5 to 0 eV": 0.27, "−0.3 to 0 eV": 0.34, "0 to 0.3 eV": 0.33, "0 to 1.5 eV": 2.06}, "shares_at_the_fermi_level_percent": {"Ce 4f": 87, "U 5f": 7, "N 2p": 2, "Ta 5d": 2, "Ce 5d": 1, "U 6d": 1}, "states_at_the_fermi_level_per_eV_per_atom_of_its_element": {"Ce 5d": 0.02, "Ce 4f": 2.28, "U 6d": 0.035, "U 5f": 0.35, "Ta 5d": 0.09, "N 2p": 0.02}}, "ground_state": {"method": "r²SCAN", "program": "our DFT code", "energy_above_hull_meV_per_atom": 35, "magnetic_order": "ferromagnetic"}, "notes_on_the_results": {"notes": ["Within 1.5 eV of the Fermi level the density of states, per eV and atom and averaged over about 0.1 eV, is highest (4.27) at +1.05 eV. It stays above half of that from +0.58 to +1.38 eV. Unaveraged, it is under 0.002, as in a gap or a very light band, from about −0.92 to −0.22 eV."]}, "run_times": {"this_property": ["Our DFT code, r²SCAN single point with density of states (20 atoms, 180 k-points, 1,152-point k-mesh for the density of states, spin-polarised): 5.8 min on 16 vCPUs (Intel Xeon)."]}}